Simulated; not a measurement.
{"formula": "TlBr", "space_group": "Cmcm", "property": "Seebeck coefficient against doping and temperature", "of": {"carriers": "holes"}, "method": {"name": "Boltzmann equation at a constant relaxation time, on HSE06's bands with spin–orbit coupling, as our own script fitted them to its levels and r²SCAN's", "program": "The DFT code and BoltzTraP2 26.3.1", "known_error": "In our only tests with gaps over 1 eV in r²SCAN, on three oxides and TiCoSb, whose gaps reach 2.2 eV, it fell short of all 14 measured coefficients, typically by a third."}, "notes": ["BoltzTraP2 interpolated the bands from 312 k-points that symmetry leaves distinct, and misses further points near the edges by about 1 meV.", "Each mass is that of one parabolic band with as many holes and the same conductivity or Seebeck coefficient.", "The values without an axis are for grains of all orientations side by side.", "While one sign of carrier conducts, the coefficient depends on how the relaxation time changes with energy, and not on its length. The second set of values has scattering in proportion to the density of states, which in doped crystals missed measurements by more, nearly always falling short, and sometimes had the wrong sign.", "Doping only moves the Fermi level in the static crystal's bands, which is crude at 10²¹ per cm³. Phonon drag and polarons are left out, and whether the crystal can be so doped or so heated isn't calculated.", "The remaining notes are on the crystal's structure and ground state.", "A real form can lie above another if it is made at high pressure or temperature. DFT can also misrank two forms, as r²SCAN puts rutile above anatase, and hcp Co above bcc.", "Without spin–orbit coupling, the gap in r²SCAN+rVV10 of a halide of Tl or Pb is typically about 10% too narrow.", "With spin–orbit coupling a gap in r²SCAN+rVV10 is usually too narrow, so it needn't be nearer the real one than the gap without."], "values": {"net_doping_per_cm3": [1e+18, 1e+19, 1e+20, 1e+21], "seebeck_coefficient_microvolt_per_K": {"300 K": [448, 255, 94, 40], "600 K": [549, 352, 174, 77], "900 K": [622, 425, 240, 115]}, "seebeck_coefficient_with_scattering_by_density_of_states_microvolt_per_K": {"300 K": [390, 200, 51, 10], "600 K": [481, 285, 108, 13], "900 K": [539, 342, 155, 26]}, "seebeck_coefficient_by_axis_microvolt_per_K": {"a": {"300 K": [454, 261, 104, 43], "600 K": [561, 365, 186, 83], "900 K": [636, 439, 253, 124]}, "b": {"300 K": [447, 254, 96, 23], "600 K": [542, 345, 163, 56], "900 K": [604, 406, 218, 97]}, "c": {"300 K": [445, 251, 86, 43], "600 K": [544, 348, 171, 80], "900 K": [621, 424, 241, 115]}}, "conductivity_over_relaxation_time_1e18_per_ohm_m_s": {"300 K": [0.062, 0.61, 5.3, 37], "600 K": [0.053, 0.52, 4.8, 36], "900 K": [0.046, 0.45, 4.3, 34]}, "conductivity_over_relaxation_time_by_axis_1e18_per_ohm_m_s": {"a": {"300 K": [0.053, 0.53, 4.9, 41], "600 K": [0.049, 0.49, 4.7, 39], "900 K": [0.045, 0.45, 4.4, 37]}, "b": {"300 K": [0.043, 0.42, 3.7, 17], "600 K": [0.036, 0.35, 3.2, 17], "900 K": [0.029, 0.29, 2.7, 16]}, "c": {"300 K": [0.089, 0.88, 7.4, 54], "600 K": [0.073, 0.73, 6.5, 51], "900 K": [0.063, 0.62, 5.9, 47]}}, "fermi_level_below_the_valence_band_top_eV": {"300 K": [-0.07, -0.01, 0.09, 0.35], "600 K": [-0.2, -0.08, 0.07, 0.33], "900 K": [-0.36, -0.18, 0.02, 0.3]}, "conductivity_mass_in_electron_masses": {"300 K": [0.46, 0.46, 0.53, 0.76], "600 K": [0.53, 0.54, 0.59, 0.79], "900 K": [0.62, 0.62, 0.65, 0.84]}, "seebeck_mass_in_electron_masses": {"300 K": [0.7, 0.71, 0.72, 1.3], "600 K": [0.77, 0.77, 0.82, 1.3], "900 K": [0.91, 0.91, 0.97, 1.4]}, "highest_power_factor_over_relaxation_time_1e10_W_per_m_K2_s": {"300 K": 6.1, "600 K": 21, "900 K": 44}, "doping_at_that_power_factor_per_cm3": {"300 K": 9e+20, "600 K": 1e+21, "900 K": 1e+21}, "seebeck_coefficient_at_that_power_factor_microvolt_per_K": {"300 K": 43, "600 K": 77, "900 K": 115}, "with_a_coefficient_of_at_least_100_microvolt_per_K": {"highest_power_factor_over_relaxation_time_1e10_W_per_m_K2_s": {"300 K": 5.2, "600 K": 19}, "doping_at_that_power_factor_per_cm3": {"300 K": 4e+19, "600 K": 5e+20}, "seebeck_coefficient_at_that_power_factor_microvolt_per_K": {"300 K": 145, "600 K": 101}}, "gap_of_these_bands_eV": 2.44}, "structure": {"cell": {"a": 4.31, "b": 12.223, "c": 4.963}, "sites": [["Tl", "4c", 0, 0.1081, 0.25], ["Br", "4c", 0, 0.3628, 0.25]], "relaxed_in": "r²SCAN+rVV10", "starting_structure": "a calculated one from the Materials Project"}, "ground_state": {"method": "r²SCAN+rVV10", "program": "dft", "energy_above_hull_meV_per_atom": 9, "magnetic_order": "none"}, "notes_on_the_results": {"notes": ["The bands are r²SCAN's, corrected by a fit to HSE06's own levels at 65 k-points. Near the edges the fit misses a point that is left out of it by about 1 meV, on average.", "The bands have a gap of 2.44 eV, against a gap of 2.13 eV in r²SCAN with spin–orbit coupling.", "Within 0.3 eV of their top, the valence bands have maxima at a point near k = (0, 1, 0.4) (2 valleys). Here k is in the reciprocal axes of the conventional cell. Valleys with a barrier of under 15 meV between them count as one.", "The highest power factor is sought among the dopings of 10¹⁷ to 10²¹ per cm³ that give the coefficient the carriers' own sign, and leave the Fermi level within 0.5 eV of the gap. At 600 and 900 K it is still rising at one of those limits. At 300 and 600 K its coefficient is under 100 μV/K in size, so the carriers' own conduction of heat would leave a poor thermoelectric.", "The remaining notes are on the crystal's structure and ground state.", "The crystal lies 9 meV per atom above another structure of this formula, a measured one (COD 9008825) in space group Pm-3m."]}, "run_times": {"this_property": ["r²SCAN single point, 2 runs (4 atoms): 6 s (72 k-points) and 6 s (270 k-points) on 4 vCPUs (AMD EPYC).", "r²SCAN single point with band energies, 3 runs (4 atoms, 72 k-points): from 5 s (bands at 25 k-points) to 11 s (bands at 97 k-points) on 4 vCPUs (AMD EPYC), summing to 21 s.", "r²SCAN+SOC single point with band energies, 4 runs (4 atoms, 72 k-points): from 8 s (bands at 17 k-points) to 19 s (bands at 6 k-points) on 4 vCPUs, summing to 57 s.", "r²SCAN+SOC single point with band energies, 2 runs (4 atoms, 72 k-points): 9 s (bands at 147 k-points) and 9 s (bands at 123 k-points) on 16 vCPUs (AMD EPYC).", "Gaussian-process model of a hybrid's correction to the bands, 3 runs: 1 to 2 s each on 4 vCPUs (AMD EPYC), summing to 4 s.", "HSE06+SOC single point with band energies, 2 runs (4 atoms, 48 k-points, light settings): 26 s (bands at 20 k-points) and 32 s (bands at 28 k-points) on 16 vCPUs (AMD EPYC).", "BoltzTraP2, band interpolation and Boltzmann transport (4 atoms, 4 bands, 312 irreducible k-points): 15 s on 4 vCPUs (Intel Xeon).", "BoltzTraP2, band interpolation and search for valleys (4 atoms, 4 bands, 312 irreducible k-points): 12 s on 4 vCPUs (AMD EPYC).", "Together these used 28 vCPU-minutes."]}}